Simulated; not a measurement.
{"series": "Wet etching of SiH–Ge at a corner of a ten-atom cage cut from silicon and capped with H, as on a (111) face, with Si elsewhere, with 3 further water molecules", "what_changes": "the etchant", "about": "These values are gathered from the members' own records, and the series may have further members that aren't given here. A pair of members is compared in the methods that have both. The methods disagree on it if two put it in opposite orders, each by more than any stated margin, and it's otherwise too close to tell if one is within that margin. Signs are counted likewise. A percentage is null where the mean size is within the margin. Agreement between methods doesn't show that they're right.", "quantities": [{"quantity": "the free-energy barrier at 25 °C, in kJ/mol, as the largest rise from the separate reactants, their complex or an intermediate", "methods_and_checks": ["Each cluster is a free molecule, whose name gives the bond that breaks after a dash, or as atoms 1 and 2 of its SMILES, and one step's rate isn't a film's etch rate. The functionals' values are def2-TZVPD single points by PySCF 2.15.1, in SMD water unless another continuum is named, on B3LYP-D4's structures, which a learned potential proposed, and with B3LYP-D4's vibrations. Any CCSD(T) is Psi4 1.11's DLPNO, with MP2's correction to the basis limit and ωB97M-V's solvation. The separate reactants are the cluster alone, and the etchant with its waters, each at 1 mol/L but for water, which is pure. Every method's barrier is along the path whose top is the lowest found by ωB97M-V, though it may start from a minimum beside that path, and every method's highest free energy is on that same path, which needn't be the lowest by the other methods. These calculations missed their check against measurements. ωB97M-V's barriers are 13 kJ/mol (17%) off on average for molecules in water, and order 49 of 53 clearly different pairs rightly, but its differences are about as far off as the measured ones are large. Against films' etch rates it's 27 kJ/mol (30%) off for Si, Ge and their compounds, and 44 (54%) too low for metals' oxides. It orders only 24 of 35 clear pairs of films rightly, and wrongly makes nitride faster than silica in dilute HF, and Ge slower than Si in H₂O₂.", {"for": ["OH⁻"], "about": "Water's own path also runs in such a bath, so a barrier above water's doesn't mean that this etchant slows the step."}, {"for": ["H₂O₂, as an oxidant", "HO₂⁻, as an oxidant", "peracetic acid, as an oxidant"], "about": "In our oxidations by peroxides, ωB97M-V is on average 14 kJ/mol (about 12% of the barrier) above CCSD(T) at 100 highest saddles whose O–O is over 1.7 Å, by up to 49, but on average level with it at 292 shorter ones. So a barrier with a long O–O is probably too high, and its choice between two mechanisms with unlike O–O lengths is unreliable."}, {"for": ["H₂O₂, as an oxidant", "HO₂⁻, as an oxidant", "peracetic acid, as an oxidant"], "about": "The products' complex is the lowest oxidised form that was found, which may lie further steps beyond the last saddle."}], "members": [{"member": "water", "note": "Associative. Its record lists a doubt.", "ωB97M-V": 115.8, "PBE0-D3(BJ)": 124.9, "r²SCAN-D4": 119.5, "LC-ωPBE-D3(BJ)": 140.6, "ωB97M-V in C-PCM": 132.4}, {"member": "OH⁻", "note": "Direct.", "ωB97M-V": 52.7, "PBE0-D3(BJ)": 55.1, "r²SCAN-D4": 49.7, "LC-ωPBE-D3(BJ)": 62.5, "ωB97M-V in C-PCM": 48.5}, {"member": "HF", "note": "Associative. Its record lists a doubt.", "ωB97M-V": 111.9, "PBE0-D3(BJ)": 119.8, "r²SCAN-D4": 113.4, "LC-ωPBE-D3(BJ)": 137.8, "ωB97M-V in C-PCM": 130.8}, {"member": "F⁻", "note": "Associative.", "ωB97M-V": 91.8, "PBE0-D3(BJ)": 106.5, "r²SCAN-D4": 88.6, "LC-ωPBE-D3(BJ)": 114.2, "ωB97M-V in C-PCM": 86.8}, {"member": "HF₂⁻", "note": "Associative. Its record lists a doubt.", "ωB97M-V": 97.1, "PBE0-D3(BJ)": 106.7, "r²SCAN-D4": 100.8, "LC-ωPBE-D3(BJ)": 128.3, "ωB97M-V in C-PCM": 94.9}, {"member": "H₂O₂, as an oxidant", "note": "Oxidation in several steps.", "ωB97M-V": 139.4, "PBE0-D3(BJ)": 123.2, "r²SCAN-D4": 90.7, "LC-ωPBE-D3(BJ)": 165.8, "ωB97M-V in C-PCM": 148.2}, {"member": "HO₂⁻, as an oxidant", "note": "Oxidation in several steps.", "ωB97M-V": 74.4, "PBE0-D3(BJ)": 67.3, "r²SCAN-D4": 47.1, "LC-ωPBE-D3(BJ)": 113.3}, {"member": "peracetic acid, as an oxidant", "note": "Oxidation in one step.", "ωB97M-V": 120.3, "PBE0-D3(BJ)": 106.5, "r²SCAN-D4": 79.8, "LC-ωPBE-D3(BJ)": 140.9, "ωB97M-V in C-PCM": 141.7}]}, {"quantity": "the path's highest free energy above the separate reactants at 25 °C, in kJ/mol", "methods_and_checks": ["Each cluster is a free molecule, whose name gives the bond that breaks after a dash, or as atoms 1 and 2 of its SMILES, and one step's rate isn't a film's etch rate. The functionals' values are def2-TZVPD single points by PySCF 2.15.1, in SMD water unless another continuum is named, on B3LYP-D4's structures, which a learned potential proposed, and with B3LYP-D4's vibrations. Any CCSD(T) is Psi4 1.11's DLPNO, with MP2's correction to the basis limit and ωB97M-V's solvation. The separate reactants are the cluster alone, and the etchant with its waters, each at 1 mol/L but for water, which is pure. Every method's barrier is along the path whose top is the lowest found by ωB97M-V, though it may start from a minimum beside that path, and every method's highest free energy is on that same path, which needn't be the lowest by the other methods. These calculations missed their check against measurements. ωB97M-V's barriers are 13 kJ/mol (17%) off on average for molecules in water, and order 49 of 53 clearly different pairs rightly, but its differences are about as far off as the measured ones are large. Against films' etch rates it's 27 kJ/mol (30%) off for Si, Ge and their compounds, and 44 (54%) too low for metals' oxides. It orders only 24 of 35 clear pairs of films rightly, and wrongly makes nitride faster than silica in dilute HF, and Ge slower than Si in H₂O₂.", {"for": ["OH⁻"], "about": "Water's own path also runs in such a bath, so a barrier above water's doesn't mean that this etchant slows the step."}, {"for": ["H₂O₂, as an oxidant", "HO₂⁻, as an oxidant", "peracetic acid, as an oxidant"], "about": "In our oxidations by peroxides, ωB97M-V is on average 14 kJ/mol (about 12% of the barrier) above CCSD(T) at 100 highest saddles whose O–O is over 1.7 Å, by up to 49, but on average level with it at 292 shorter ones. So a barrier with a long O–O is probably too high, and its choice between two mechanisms with unlike O–O lengths is unreliable."}, {"for": ["H₂O₂, as an oxidant", "HO₂⁻, as an oxidant", "peracetic acid, as an oxidant"], "about": "The products' complex is the lowest oxidised form that was found, which may lie further steps beyond the last saddle."}], "members": [{"member": "water", "ωB97M-V": 115.8, "PBE0-D3(BJ)": 124.9, "r²SCAN-D4": 119.5, "LC-ωPBE-D3(BJ)": 140.6, "ωB97M-V in C-PCM": 132.4}, {"member": "OH⁻", "ωB97M-V": 52.7, "PBE0-D3(BJ)": 55.1, "r²SCAN-D4": 49.7, "LC-ωPBE-D3(BJ)": 62.5, "ωB97M-V in C-PCM": 48.5}, {"member": "HF", "ωB97M-V": 111.9, "PBE0-D3(BJ)": 119.8, "r²SCAN-D4": 113.4, "LC-ωPBE-D3(BJ)": 137.8, "ωB97M-V in C-PCM": 130.8}, {"member": "F⁻", "ωB97M-V": 91.8, "PBE0-D3(BJ)": 106.5, "r²SCAN-D4": 88.6, "LC-ωPBE-D3(BJ)": 114.2, "ωB97M-V in C-PCM": 86.8}, {"member": "HF₂⁻", "ωB97M-V": 97.1, "PBE0-D3(BJ)": 106.7, "r²SCAN-D4": 100.8, "LC-ωPBE-D3(BJ)": 128.3, "ωB97M-V in C-PCM": 94.9}, {"member": "H₂O₂, as an oxidant", "ωB97M-V": 139.4, "PBE0-D3(BJ)": 123.2, "r²SCAN-D4": 90.7, "LC-ωPBE-D3(BJ)": 165.8, "ωB97M-V in C-PCM": 148.2}, {"member": "HO₂⁻, as an oxidant", "ωB97M-V": 74.4, "PBE0-D3(BJ)": 67.3, "r²SCAN-D4": 47.1, "LC-ωPBE-D3(BJ)": 113.3}, {"member": "peracetic acid, as an oxidant", "ωB97M-V": 120.3, "PBE0-D3(BJ)": 106.5, "r²SCAN-D4": 79.8, "LC-ωPBE-D3(BJ)": 140.9, "ωB97M-V in C-PCM": 141.7}]}, {"quantity": "the free energy of the whole reaction with the neutral reagent, between separate molecules with no explicit water at 25 °C, in kJ/mol", "methods_and_checks": ["Each cluster is a free molecule, whose name gives the bond that breaks after a dash, or as atoms 1 and 2 of its SMILES, and one step's rate isn't a film's etch rate. The functionals' values are def2-TZVPD single points by PySCF 2.15.1, in SMD water unless another continuum is named, on B3LYP-D4's structures, which a learned potential proposed, and with B3LYP-D4's vibrations. Any CCSD(T) is Psi4 1.11's DLPNO, with MP2's correction to the basis limit and ωB97M-V's solvation. The separate reactants are the cluster alone, and the etchant with its waters, each at 1 mol/L but for water, which is pure.", "Against eight measured equilibria, ωB97M-V's net reactions are 28 kJ/mol (109%) too favourable for the four in which HF replaces a borate's OH, and 6 (47%) off on average for the rest.", {"for": ["HF"], "about": "Against the NBS tables (Wagman et al., J. Phys. Chem. Ref. Data 11, Suppl. 2, 1982), ωB97M-V in SMD hydrates a lone HF 14 kJ/mol (43%) too weakly, and a water 4 kJ/mol (16%) too strongly, which by itself makes the side with HF too high."}], "members": [{"member": "water", "ωB97M-V": -10.4, "PBE0-D3(BJ)": 3.9, "r²SCAN-D4": -9.1, "LC-ωPBE-D3(BJ)": 1.2, "ωB97M-V in C-PCM": -13.1}, {"member": "HF", "ωB97M-V": -42.4, "PBE0-D3(BJ)": -25.2, "r²SCAN-D4": -41.1, "LC-ωPBE-D3(BJ)": -29.5, "ωB97M-V in C-PCM": -42.1}, {"member": "H₂O₂, as an oxidant", "ωB97M-V": -392.1, "PBE0-D3(BJ)": -371.4, "r²SCAN-D4": -383.9, "LC-ωPBE-D3(BJ)": -384.3, "ωB97M-V in C-PCM": -390.8}, {"member": "peracetic acid, as an oxidant", "ωB97M-V": -395.4, "PBE0-D3(BJ)": -372.4, "r²SCAN-D4": -377.8, "LC-ωPBE-D3(BJ)": -388.7, "ωB97M-V in C-PCM": -392.3}], "agreement": {"margin": 4.0, "all methods": {"on_each_member's_sign": {"agree": 3, "disagree": 0, "too_close_to_tell": 1}, "on_each_pair's_order": {"agree": 5, "disagree": 1}}, "PBE0-D3(BJ) against ωB97M-V": {"on_each_member's_sign": {"agree": 3, "disagree": 0, "too_close_to_tell": 1}, "on_each_pair's_order": {"agree": 5, "disagree": 0, "too_close_to_tell": 1}, "mean_difference": 18.8, "mean_absolute_difference_as_percent_of_the_mean_size": 8.9, "mean_absolute_difference_in_changes_between_members_as_percent_of_their_mean_size": 2.0}, "r²SCAN-D4 against ωB97M-V": {"on_each_member's_sign": {"agree": 4, "disagree": 0}, "on_each_pair's_order": {"agree": 5, "disagree": 0, "too_close_to_tell": 1}, "mean_difference": 7.1, "mean_absolute_difference_as_percent_of_the_mean_size": 3.4, "mean_absolute_difference_in_changes_between_members_as_percent_of_their_mean_size": 3.7}, "LC-ωPBE-D3(BJ) against ωB97M-V": {"on_each_member's_sign": {"agree": 3, "disagree": 0, "too_close_to_tell": 1}, "on_each_pair's_order": {"agree": 5, "disagree": 0, "too_close_to_tell": 1}, "mean_difference": 9.75, "mean_absolute_difference_as_percent_of_the_mean_size": 4.6, "mean_absolute_difference_in_changes_between_members_as_percent_of_their_mean_size": 1.5}, "ωB97M-V in C-PCM against ωB97M-V": {"on_each_member's_sign": {"agree": 4, "disagree": 0}, "on_each_pair's_order": {"agree": 5, "disagree": 0, "too_close_to_tell": 1}, "mean_difference": 0.5, "mean_absolute_difference_as_percent_of_the_mean_size": 0.9, "mean_absolute_difference_in_changes_between_members_as_percent_of_their_mean_size": 1.2}}}]}